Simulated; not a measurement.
{"formula": "SrPuO2(SeO3)2", "space_group": "P-1", "property": "Bader charges", "method": {"name": "r²SCAN+U (U = 1 eV on Pu), with Bader's analysis of the density", "program": "our DFT code", "known_error": "In our tests on over 100 crystals, our DFT code's and VASP's mean charges of an element differed by 0.01 e in the median, and by about 0.3 e at most, in perchlorates, where our DFT code's match a calculation with all the electrons."}, "notes": ["Sites are numbered by element in the order of the structure's list, and are given only where an element's atoms differ by 0.05 e or more.", "A Bader charge is not an oxidation state: in a salt it's usually smaller, and in an alloy it also counts how the atoms share the space.", "Our own script averages the atoms' charges, and gives any maximum of the density on a bond between two like atoms of a non-metal or metalloid to those atoms.", "The values leave out spin–orbit coupling.", "The remaining notes are on the crystal's structure and ground state.", "r²SCAN+U can choose the wrong magnetic order, or give one to a crystal that really has none."], "caution": "The crystal's structure or ground state is in some doubt; see the notes after the results.", "values": {"mean_charges_e": {"Sr": 1.69, "Pu": 2.8, "Se": 2.08, "O": -1.08}, "charges_of_unlike_sites_e": {"O1": -1.19, "O2": -0.77, "O3": -1.17, "O4": -1.21, "O5": -1.12, "O6": -0.83, "O7": -1.2, "O8": -1.16}, "mean_basin_volumes_Å3": {"Sr": 16.8, "Pu": 14.4, "Se": 17.5, "O": 16.5}}, "structure": {"cell": {"a": 5.799, "b": 6.77, "c": 11.32, "alpha": 105.06, "beta": 94.89, "gamma": 108.79}, "sites": [["Sr", "2i", 0.1649, 0.2543, 0.4451], ["Pu", "2i", 0.334, 0.7419, 0.835], ["Se", "2i", 0.2032, 0.1963, 0.8777], ["Se", "2i", 0.2235, 0.6916, 0.3436], ["O", "2i", 0.0558, 0.5144, 0.6526], ["O", "2i", 0.0784, 0.6704, 0.9064], ["O", "2i", 0.1646, 0.9783, 0.7516], ["O", "2i", 0.1855, 0.9, 0.4475], ["O", "2i", 0.3816, 0.4133, 0.8386], ["O", "2i", 0.4105, 0.1868, 0.2394], ["O", "2i", 0.419, 0.6191, 0.4253], ["O", "2i", 0.4135, 0.1358, 0.9657]], "relaxed_in": "r²SCAN+U (U = 1 eV on Pu)", "starting_structure": "a guess, made by putting other elements into another crystal's structure, and relaxing or resizing it with learned potentials"}, "ground_state": {"method": "r²SCAN+U", "program": "our DFT code", "energy_above_hull_meV_per_atom": 69, "magnetic_order": "ferromagnetic", "kind_of_order_is_decided_in_this_method": false}, "notes_on_the_results": {"notes": ["The remaining notes are on the crystal's structure and ground state.", "The ground state's moments on plutonium are the spins alone, without the orbital moments that spin–orbit coupling brings. The real moments on plutonium, and their order, may be quite different, or they may vanish.", "The magnetic order is undecided, since the lowest states are too close to rank with confidence."]}, "run_times": {"this_property": ["Our DFT code, r²SCAN+U single point with Bader charges (24 atoms, 120 k-points, spin-polarised): 1.9 min on 16 vCPUs (Intel Xeon)."]}}